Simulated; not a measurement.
{"material": "amorphous Hf₀.₇Y₀.₃O₁.₈₅ on 4H-SiC", "family": "amorphous insulators on GaN and silicon carbide", "design": {"channel": "4H-SiC", "host": "Hf", "guest": "Y", "share": 0.3, "nitrogen": 0}, "what": "one cell of amorphous Hf₀.₇Y₀.₃O₁.₈₅", "formula": "Hf24Y10O63", "method": "Quenched from the melt with the learned potential PET-MAD, which also gave the vibrations, and relaxed with its cell in r²SCAN (our DFT code). The gap with vibrations is from one snapshot, so its difference from the gap at rest is noisy. A gap is at Γ. It passes over one filled level for every 20 anions, and up to as many empty ones that are spread over fewer than ten atoms. The optical permittivity is from r²SCAN in VASP.", "check_against_measurements": {"summary": "Barriers for holes were compared with 18 photoemission values from three groups, mostly of simple oxides on GaN. A change of insulator within one group's values was 0.63 eV off, against 1.03 eV for predicting no change, but among the metal oxides alone it was hardly better than predicting no change. Barriers for electrons failed the same check (1.6 eV off, no better than no change), and oxynitrides, the interface's own dipole and the other properties are unchecked.", "properties": {"barrier for holes": {"bar": "missed, with an error in a change of 0.63 eV, where 0.5 was allowed and predicting no change gives 1.03", "least_change_taken_as_resolved": "0.65 eV"}}, "failed": {"barrier for electrons": "an error in a change of 1.63 eV, against a bar of 0.50 and 1.60 for predicting no change"}}, "known_limit": "Against 12 measured cases on GaN and SiC, ten of this method's conduction edges were within about 0.8 eV, as often high as low. MgO's was about 3 eV too low, and that of an oxide of Al and Ti 1.5 eV too high. So a change in the barrier for electrons between insulators was no better than predicting none.", "caveats": ["By our own rule, a cell is partly crystallised if its cations' strongest Bragg peak is over half a perfect crystal's. Glassy ones have 0.15 to 0.4 of it, and some lie between.", "The hybrid's gaps of these glasses can miss those of real films by about 2 eV either way. Silica's is 9.9 eV against a measured 8.9 (Afanas'ev and Stesmans, 2000), and MgO's barriers on GaN are 2.3 eV for holes and 0.1 for electrons, against a measured 1.2 and 2.8 (Supardan and colleagues, 2019)."], "quench_ps": 13.8, "partly_crystallised": false, "density_g_cm3": 7.815, "optical_permittivity_zz": 3.999, "gap_ev": {"r2scan": 4.619, "hse06": 5.705, "dielectric_dependent_pbe0": 6.469, "dielectric_dependent_pbe0_with_vibrations": 6.214}, "cations": {"Hf": {"anions_around": 6.167, "median_bond_angstrom": 2.096}, "Y": {"anions_around": 6.6, "median_bond_angstrom": 2.29}}, "largest_force_left_ev_angstrom": 0.032, "structure_from_learned_potential": {"lattice_angstrom": [[10.972, 0.0, 0.0], [0.0, 10.972, 0.0], [0.0, 0.0, 10.972]], "sites_fractional": [["O", 0.4302, 0.69, 0.8142], ["O", 0.7627, 0.4854, 0.3107], ["O", 0.5715, 0.9963, 0.0722], ["O", 0.3399, 0.8363, 0.4757], ["Hf", 0.1668, 0.965, 0.837], ["O", 0.1961, 0.5414, 0.0646], ["O", 0.7766, 0.7379, 0.8289], ["Hf", 0.8422, 0.5703, 0.7547], ["Hf", 0.7129, 0.317, 0.2318], ["O", 0.7643, 0.5791, 0.5852], ["O", 0.9679, 0.0863, 0.4627], ["Hf", 0.3428, 0.0092, 0.5807], ["O", 0.3298, 0.9665, 0.9292], ["O", 0.059, 0.0992, 0.9025], ["O", 0.1394, 0.3373, 0.8196], ["Hf", 0.4988, 0.0607, 0.924], ["O", 0.249, 0.8784, 0.6909], ["O", 0.3476, 0.7435, 0.0628], ["Hf", 0.1451, 0.5028, 0.2464], ["Y", 0.5711, 0.8528, 0.4481], ["O", 0.0135, 0.8786, 0.772], ["O", 0.0542, 0.6262, 0.3581], ["Y", 0.3675, 0.4832, 0.4517], ["O", 0.6671, 0.9794, 0.3122], ["Y", 0.4938, 0.0629, 0.2496], ["Hf", 0.2017, 0.1986, 0.1282], ["Y", 0.5759, 0.2176, 0.5582], ["O", 0.6214, 0.9824, 0.8243], ["Hf", 0.8146, 0.5715, 0.1541], ["O", 0.8495, 0.8751, 0.5942], ["O", 0.1793, 0.5714, 0.8128], ["O", 0.9429, 0.6095, 0.9134], ["O", 0.1829, 0.4118, 0.4012], ["Hf", 0.0238, 0.9662, 0.603], ["Hf", 0.7167, 0.3156, 0.8651], ["Y", 0.4444, 0.3557, 0.058], ["Y", 0.138, 0.2366, 0.4877], ["O", 0.5167, 0.5378, 0.3066], ["Hf", 0.3127, 0.598, 0.9347], ["O", 0.0263, 0.3319, 0.6165], ["O", 0.4524, 0.084, 0.4517], ["Y", 0.8996, 0.705, 0.4832], ["Hf", 0.2516, 0.8947, 0.0942], ["Hf", 0.9371, 0.7935, 0.9342], ["Hf", 0.1344, 0.4868, 0.6585], ["O", 0.6793, 0.4969, 0.8255], ["O", 0.8811, 0.7374, 0.1087], ["O", 0.692, 0.2171, 0.7176], ["O", 0.1918, 0.0333, 0.4767], ["O", 0.544, 0.4059, 0.5117], ["O", 0.184, 0.8524, 0.261], ["O", 0.9035, 0.0884, 0.6916], ["O", 0.1216, 0.8375, 0.9729], ["O", 0.7172, 0.2433, 0.4028], ["O", 0.471, 0.5527, 0.0372], ["Hf", 0.4698, 0.6706, 0.1918], ["Hf", 0.0769, 0.9988, 0.3163], ["O", 0.2925, 0.6173, 0.2951], ["O", 0.9772, 0.4921, 0.1607], ["Y", 0.6051, 0.6596, 0.9077], ["O", 0.3229, 0.2101, 0.9671], ["O", 0.0534, 0.8432, 0.4661], ["O", 0.737, 0.4231, 0.0725], ["O", 0.4102, 0.1443, 0.7053], ["O", 0.1233, 0.178, 0.2965], ["O", 0.2827, 0.3627, 0.6167], ["O", 0.2809, 0.3518, 0.1825], ["O", 0.0935, 0.0268, 0.1248], ["O", 0.0468, 0.2694, 0.0645], ["O", 0.4846, 0.8339, 0.266], ["O", 0.5675, 0.2365, 0.9406], ["O", 0.5472, 0.2573, 0.2054], ["O", 0.3797, 0.4291, 0.8677], ["O", 0.8545, 0.9499, 0.9998], ["O", 0.4901, 0.8913, 0.6329], ["O", 0.6474, 0.6919, 0.1091], ["Hf", 0.312, 0.2835, 0.791], ["Hf", 0.8014, 0.0819, 0.3799], ["O", 0.6866, 0.0404, 0.5351], ["O", 0.8492, 0.2002, 0.9173], ["O", 0.9026, 0.9633, 0.2679], ["Hf", 0.6443, 0.5521, 0.4505], ["O", 0.8209, 0.1756, 0.1963], ["Hf", 0.7479, 0.9984, 0.6965], ["Hf", 0.199, 0.7391, 0.4053], ["Y", 0.7366, 0.8779, 0.1534], ["Hf", 0.991, 0.2264, 0.7749], ["O", 0.2501, 0.6184, 0.5614], ["O", 0.9905, 0.5994, 0.6397], ["O", 0.3208, 0.0526, 0.1654], ["O", 0.8957, 0.3953, 0.8114], ["Hf", 0.3824, 0.7424, 0.6446], ["O", 0.7182, 0.7209, 0.3857], ["O", 0.1467, 0.1028, 0.6919], ["Y", 0.047, 0.4528, 0.9666], ["Hf", 0.9364, 0.1097, 0.0526], ["O", 0.5051, 0.6565, 0.5304]]}, "structure_after_r2scan": {"lattice_angstrom": [[11.067, -0.157, 0.294], [-0.157, 10.84, 0.014], [0.294, 0.014, 10.959]], "sites_fractional": [["O", 0.4279, 0.6912, 0.809], ["O", 0.7531, 0.4986, 0.2975], ["O", 0.5704, 0.992, 0.0682], ["O", 0.341, 0.84, 0.4719], ["Hf", 0.1655, 0.9639, 0.8373], ["O", 0.1906, 0.546, 0.0671], ["O", 0.7856, 0.7325, 0.8283], ["Hf", 0.8374, 0.5678, 0.7527], ["Hf", 0.705, 0.3249, 0.232], ["O", 0.7623, 0.5694, 0.5849], ["O", 0.9633, 0.0802, 0.4584], ["Hf", 0.3378, 0.0171, 0.5856], ["O", 0.3287, 0.9597, 0.9186], ["O", 0.0547, 0.0965, 0.9004], ["O", 0.1344, 0.3385, 0.8211], ["Hf", 0.4983, 0.0534, 0.9231], ["O", 0.2353, 0.8728, 0.6859], ["O", 0.353, 0.744, 0.0628], ["Hf", 0.144, 0.4996, 0.2474], ["Y", 0.5712, 0.8617, 0.4525], ["O", 0.0123, 0.875, 0.7777], ["O", 0.0593, 0.619, 0.3648], ["Y", 0.3665, 0.481, 0.4511], ["O", 0.6667, 0.9937, 0.3108], ["Y", 0.4899, 0.0634, 0.2497], ["Hf", 0.2065, 0.1952, 0.1203], ["Y", 0.5822, 0.2215, 0.565], ["O", 0.6212, 0.9708, 0.8204], ["Hf", 0.8228, 0.5743, 0.1314], ["O", 0.8521, 0.8742, 0.5997], ["O", 0.1714, 0.575, 0.8204], ["O", 0.9131, 0.598, 0.9484], ["O", 0.1876, 0.4049, 0.3963], ["Hf", 0.0193, 0.9518, 0.6035], ["Hf", 0.7221, 0.316, 0.879], ["Y", 0.4477, 0.3539, 0.0498], ["Y", 0.1367, 0.234, 0.4891], ["O", 0.5158, 0.5402, 0.3076], ["Hf", 0.3127, 0.594, 0.9324], ["O", 0.026, 0.3301, 0.6214], ["O", 0.4529, 0.0913, 0.4533], ["Y", 0.8983, 0.697, 0.479], ["Hf", 0.2507, 0.8902, 0.0877], ["Hf", 0.9343, 0.7926, 0.9405], ["Hf", 0.1317, 0.4866, 0.6656], ["O", 0.6749, 0.4927, 0.8276], ["O", 0.8816, 0.7484, 0.1268], ["O", 0.71, 0.2093, 0.722], ["O", 0.1822, 0.031, 0.4877], ["O", 0.54, 0.4077, 0.5129], ["O", 0.1902, 0.8544, 0.2616], ["O", 0.9232, 0.0866, 0.6923], ["O", 0.1182, 0.8298, 0.9746], ["O", 0.7208, 0.2543, 0.4046], ["O", 0.4692, 0.5527, 0.0314], ["Hf", 0.4697, 0.6679, 0.1892], ["Hf", 0.0752, 0.9961, 0.315], ["O", 0.2947, 0.6183, 0.2931], ["O", 0.9748, 0.4885, 0.1682], ["Y", 0.6016, 0.6661, 0.9004], ["O", 0.3245, 0.2033, 0.959], ["O", 0.0484, 0.8392, 0.456], ["O", 0.733, 0.4111, 0.0618], ["O", 0.4289, 0.1544, 0.7025], ["O", 0.1377, 0.1701, 0.2972], ["O", 0.2776, 0.3654, 0.6155], ["O", 0.2816, 0.3541, 0.1705], ["O", 0.1008, 0.0237, 0.1188], ["O", 0.0519, 0.2652, 0.0686], ["O", 0.5054, 0.8295, 0.2636], ["O", 0.568, 0.2292, 0.9387], ["O", 0.542, 0.2589, 0.2051], ["O", 0.3685, 0.4266, 0.8665], ["O", 0.8513, 0.9463, 0.9992], ["O", 0.4754, 0.8992, 0.6354], ["O", 0.6492, 0.689, 0.0969], ["Hf", 0.3057, 0.2733, 0.7834], ["Hf", 0.8037, 0.0945, 0.3723], ["O", 0.6913, 0.0409, 0.5353], ["O", 0.851, 0.2005, 0.9292], ["O", 0.9055, 0.9864, 0.2477], ["Hf", 0.6407, 0.5587, 0.4498], ["O", 0.819, 0.1899, 0.1945], ["Hf", 0.7518, 0.0151, 0.6973], ["Hf", 0.2028, 0.7397, 0.4053], ["Y", 0.7226, 0.875, 0.1575], ["Hf", 0.9861, 0.2297, 0.7853], ["O", 0.2462, 0.6174, 0.5609], ["O", 0.9903, 0.6008, 0.6436], ["O", 0.3286, 0.05, 0.1526], ["O", 0.897, 0.3999, 0.8156], ["Hf", 0.3732, 0.7443, 0.6446], ["O", 0.7196, 0.7323, 0.3978], ["O", 0.1954, 0.1128, 0.7059], ["Y", 0.0456, 0.4527, 0.9733], ["Hf", 0.9379, 0.1037, 0.0634], ["O", 0.5011, 0.6612, 0.5311]]}, "run_times": ["r²SCAN and HSE06 on the channel's crystal in our DFT code (8 atoms): 8 s on 16 vCPUs (Intel Xeon).", "melt, quench and vibrations of the glass with PET-MAD, 6 runs (97 atoms): 1,533 to 2,542 s each on 4 vCPUs (AMD EPYC).", "r²SCAN relaxation of the glass in our DFT code, 6 runs (97 atoms): 140 to 791 s each on 16 vCPUs (AMD EPYC, Intel Xeon).", "levels of the glass in our DFT code, once with HSE06 and twice with dielectric-dependent PBE0, 6 runs (97 atoms): 467 to 721 s each on 16 vCPUs (AMD EPYC, Intel Xeon).", "melt and quench of the insulator on the channel with PET-MAD, 10 runs (274 atoms): 787 to 1,891 s each on 16 vCPUs (AMD EPYC, Intel Xeon).", "r²SCAN relaxation of the stack in our DFT code, 10 runs (370 atoms): 219 to 894 s each on 16 vCPUs (AMD EPYC, Intel Xeon)."]}